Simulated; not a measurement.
{"formula": "YCoB5O10", "space_group": "P2_1/c", "property": "electronic permittivity and Born charges", "method": {"name": "HSE06 perturbation theory, with the ions held, on the structure from r²SCAN+U (U = 2.3 eV on Co), in its magnetic order", "program": "dft", "known_error": "In our tests of HSE06 on 15 magnetic insulators, beside four in which it gave no value or didn't finish, the electronic permittivity was typically 6% from the measured one, and no crystal's mean error was much over 10%, except in two compounds of Eu, whose values were 20 and 51% too high."}, "notes": ["The indices and the reflectance, at normal incidence, hold well below the gap and above the vibrations, and the polarisability is by Clausius and Mossotti's relation. A single permittivity is a mean over directions, and the single index and the reflectance follow from the mean electronic permittivity. The principal indices are listed lowest first, and the birefringence is their spread.", "Tensors have x along a and y in the plane of a and b, and a Born tensor is that of the atom at its site's listed position, with a row for each direction of the field. An element's sites are numbered in the structure's order.", "The structure's stability wasn't tested in HSE06.", "The remaining notes are on the crystal's structure and ground state.", "In our tests on oxides, the gap in r²SCAN with a U missed measured ones by 0.5 eV on average, and was about as often too wide as too narrow.", "r²SCAN+U can choose the wrong magnetic order, or give one to a crystal that really has none."], "caution": "The crystal's structure or ground state is in some doubt; see the notes after the results.", "structure": {"cell": {"a": 8.539, "b": 7.595, "c": 12.262, "beta": 130.3}, "sites": [["Y", "4e", 0.0564, 0.1846, 0.2405], ["Co", "4e", 0.4697, 0.5958, 0.8701], ["B", "4e", 0.085, 0.6745, 0.6035], ["B", "4e", 0.1511, 0.6006, 0.9919], ["B", "4e", 0.278, 0.0322, 0.0558], ["B", "4e", 0.3392, 0.5742, 0.2547], ["B", "4e", 0.4769, 0.1878, 0.9107], ["O", "4e", 0.0247, 0.7301, 0.9784], ["O", "4e", 0.0964, 0.1098, 0.9195], ["O", "4e", 0.1135, 0.5531, 0.8715], ["O", "4e", 0.1929, 0.7069, 0.2287], ["O", "4e", 0.2302, 0.5277, 0.6474], ["O", "4e", 0.3126, 0.0911, 0.8013], ["O", "4e", 0.3076, 0.5328, 0.1231], ["O", "4e", 0.3281, 0.6255, 0.5097], ["O", "4e", 0.4216, 0.1519, 0.4279], ["O", "4e", 0.4554, 0.1483, 0.1387]], "relaxed_in": "r²SCAN+U (U = 2.3 eV on Co)", "starting_structure": "a measured one from the Crystallography Open Database"}, "values": {"electronic_permittivity": 3.13, "refractive_index": 1.77, "principal_refractive_indices": [1.742, 1.776, 1.785], "birefringence": 0.043, "reflectance_below_the_gap": 0.077, "electronic_polarisability_Å3_per_formula_unit": 15.0, "electronic_permittivity_tensor": [[3.04, 0, 0.02], [0, 3.16, 0], [0.02, 0, 3.18]], "born_charges_e": [{"site": "Y", "mean": 3.92, "tensor": [[3.81, 0.07, 0.08], [0.07, 3.97, -0.33], [0.05, -0.34, 3.99]]}, {"site": "Co", "mean": 2.33, "tensor": [[2.07, -0.05, -0.11], [0.04, 2.52, -0.12], [-0.12, -0.13, 2.41]]}, {"site": "B1", "mean": 2.42, "tensor": [[2.53, 0.2, -0.08], [0.13, 2.41, -0.04], [0.1, -0.06, 2.33]]}, {"site": "B2", "mean": 2.25, "tensor": [[1.82, -0.52, -0.16], [-0.68, 1.94, -0.13], [-0.28, -0.02, 2.98]]}, {"site": "B3", "mean": 2.57, "tensor": [[2.77, 0, 0.15], [0.12, 2.38, 0], [0.1, -0.17, 2.55]]}, {"site": "B4", "mean": 2.48, "tensor": [[2.17, -0.06, -0.11], [0.04, 2.58, -0.18], [-0.07, -0.13, 2.68]]}, {"site": "B5", "mean": 2.16, "tensor": [[2.11, -0.62, 0.72], [-0.62, 2.55, 0.41], [0.65, 0.43, 1.83]]}, {"site": "O1", "mean": -1.75, "tensor": [[-1.61, 0.61, 0.4], [0.58, -1.73, -0.16], [0.41, -0.26, -1.92]]}, {"site": "O2", "mean": -1.88, "tensor": [[-2.0, 0.33, -0.32], [0.25, -1.64, 0.43], [-0.3, 0.45, -1.98]]}, {"site": "O3", "mean": -1.97, "tensor": [[-1.43, 0.33, 0.38], [0.45, -2.1, -0.37], [0.49, -0.33, -2.39]]}, {"site": "O4", "mean": -1.82, "tensor": [[-1.98, 0.24, -0.08], [0.32, -1.82, 0.39], [-0.12, 0.37, -1.68]]}, {"site": "O5", "mean": -1.83, "tensor": [[-2.05, 0.45, 0.31], [0.45, -1.62, 0], [0.2, -0.11, -1.83]]}, {"site": "O6", "mean": -1.72, "tensor": [[-1.39, 0.39, -0.29], [0.35, -2.17, -0.65], [-0.27, -0.67, -1.6]]}, {"site": "O7", "mean": -1.76, "tensor": [[-1.5, 0.32, 0.24], [0.35, -1.24, 0.38], [0.22, 0.22, -2.53]]}, {"site": "O8", "mean": -1.75, "tensor": [[-2.01, -0.61, -0.48], [-0.58, -1.81, 0.05], [-0.43, 0.03, -1.44]]}, {"site": "O9", "mean": -1.86, "tensor": [[-1.58, -0.26, -0.08], [-0.33, -2.29, 0.2], [-0.06, 0.19, -1.71]]}, {"site": "O10", "mean": -1.78, "tensor": [[-1.72, -0.33, -0.57], [-0.36, -1.91, -0.19], [-0.55, -0.02, -1.71]]}]}, "ground_state": {"method": "r²SCAN+U", "program": "dft", "energy_above_hull_meV_per_atom": 0, "magnetic_order": "ferromagnetic", "kind_of_order_is_decided_in_this_method": false}, "notes_on_the_results": {"notes": ["The remaining notes are on the crystal's structure and ground state.", "The magnetic order is undecided, since the lowest states are too close to rank with confidence."]}, "run_times": {"this_property": ["HSE06 single point (68 atoms, 4 k-points, spin-polarised): 14 min on 16 vCPUs (AMD EPYC).", "HSE06 DFPT permittivity and Born charges with their ground state (68 atoms, 4 k-points, further k-points of its own for the field's response, spin-polarised): 6.8 min on 32 vCPUs (AMD EPYC).", "Together these used 7.4 vCPU-hours."]}}